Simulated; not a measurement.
{"formula": "Ag6InSn", "space_group": "P-6m2", "property": "relaxed structure and formation energy", "method": {"name": "r²SCAN", "program": "dft", "known_error": "On alloys and other crystals with few anions or none in our tests, it missed measured formation enthalpies by 0.05 eV per atom and volumes by 1.5% on average. Its competing phases and elements may have used any of our builds. Put on one zero, their energies agreed within 0.13 meV per atom in nine of ten, but about one magnetic run in fifty ended in another state."}, "notes": ["A learned potential took the relaxation's first steps, and DFT finished it. No distortion of lower symmetry was looked for, except any that an order of spins or orbitals brings, so the crystal may be unstable against one.", "The values with spin–orbit coupling rest on a further run, with no atom moved. All the others leave it out.", "The hull is built from a list of measured and predicted phases of these elements, in the same method. Most of those were relaxed by a learned potential and then loosely by DFT, which in a few left the potential's cell as it was.", "In our tests the cohesive energies of 22 transition metals missed by 0.4 eV per atom on average, and a compound carries its elements' errors in proportion.", "The states at the Fermi level are averaged over about 0.1 eV.", "A label such as Ag1 counts that element's sites, in the structure's order.", "The formation energy is relative to fcc Ag, tetragonal In and grey Sn.", "Our list of phases has no other structure of this formula, so none was compared.", "r²SCAN puts grey tin, the reference for Sn, about 0.1 eV per atom too far below white tin, the metal (against the real difference in Mehl et al., arXiv:2010.07168). So a metal's formation energy can be about 0.1 eV too high for each Sn atom, as our fit to measured intermetallics also finds, with a wide scatter. That changes its energy above the hull only where elemental Sn is a competing phase."], "structure": {"cell": {"a": 6, "c": 4.773}, "sites": [["Ag", "3j", 0.5037, 0.4963, 0], ["Ag", "3k", 0.8313, 0.1687, 0.5], ["In", "1a", 0, 0, 0], ["Sn", "1d", "1/3", "2/3", 0.5]], "relaxed_in": "r²SCAN", "before_relaxation": {"source": "a calculated one from the Alexandria database", "space_group": "P-6m2", "cell": {"a": 6.083, "c": 4.797}, "sites": [["Ag", "3j", 0.5031, 0.4969, 0], ["Ag", "3k", 0.8319, 0.1681, 0.5], ["In", "1a", 0, 0, 0], ["Sn", "1d", "1/3", "2/3", 0.5]]}}, "values": {"formation_energy_eV_per_atom": -0.013, "energy_above_hull_meV_per_atom": 18, "cohesive_energy_eV_per_atom": 2.87, "band_gap_eV": 0.0, "states_at_fermi_level_per_eV_per_atom": 0.28, "unenhanced_sommerfeld_coefficient_mJ_per_K2_per_mol_of_atoms": 0.66, "density_g_per_cm3": 9.83, "volume_Å3_per_atom": 18.6, "magnetic_order": "none", "formation_energy_with_spin_orbit_eV_per_atom": -0.012, "band_gap_with_spin_orbit_eV": 0.0, "states_at_fermi_level_with_spin_orbit_per_eV_per_atom": 0.28, "dimensions_of_bonding": 3, "is_polar": false, "nearest_neighbours_Å": {"Ag–Ag": 2.93, "Ag–In": 2.96, "Ag–Sn": 2.97}, "neighbours": {"Ag1": "8 Ag (6 at 2.93 and 2 at 3.07 Å), 2 Sn at 2.97 Å and 2 In at 3.00 Å [anticuboctahedron]", "Ag2": "8 Ag (4 at 2.93, 2 at 2.96 and 2 at 3.04 Å), 2 In at 2.96 Å and 2 Sn at 3.00 Å [anticuboctahedron]", "In": "12 Ag (6 at 2.96 and 6 at 3.00 Å) [anticuboctahedron]", "Sn": "12 Ag (6 at 2.97 and 6 at 3.00 Å) [anticuboctahedron]"}, "lowest_mixture_of_other_formulas": [{"formula": "Ag7In", "space_group": "Fm-3m", "share_of_atoms": 0.5, "formation_energy_eV_per_atom": -0.032, "structure_is_from": "Alexandria"}, {"formula": "Ag5In", "space_group": "C2/m", "share_of_atoms": 0.375, "formation_energy_eV_per_atom": -0.04, "structure_is_from": "Alexandria"}, {"formula": "Sn", "share_of_atoms": 0.125}], "energy_above_that_mixture_meV_per_atom": 18}, "notes_on_the_results": {"notes": ["The relaxed crystal is itself among the listed phases, one from Alexandria.", "No lower state came from starting with parallel spins."]}, "run_times": {"relaxation_and_ground_state": ["The learned potential PET-MAD, first guess at the structure, which DFT may not use (8 atoms): 18 s on 4 vCPUs (AMD EPYC).", "r²SCAN single point, 5 runs (8 atoms): from 15 s (288 k-points, light settings) to 32 s (288 k-points, spin-polarised, light settings) on 4 vCPUs (Intel Xeon), summing to 2.0 min.", "r²SCAN relaxation (8 atoms, 392 k-points, 4 steps): 32 s on 4 vCPUs (Intel Xeon).", "r²SCAN relaxation (8 atoms, 810 k-points, 6 steps): 11 s on 16 vCPUs (AMD EPYC).", "r²SCAN single point with band energies (8 atoms, 392 k-points, bands at 148 k-points): 52 s on 4 vCPUs (Intel Xeon).", "r²SCAN single point with density of states (8 atoms, 150 k-points, 1,200-point k-mesh for the density of states): 31 s on 4 vCPUs (Intel Xeon).", "r²SCAN+SOC single point with density of states (8 atoms, 150 k-points, 1,200-point k-mesh for the density of states): 18 s on 16 vCPUs (AMD EPYC).", "Together these used 25 vCPU-minutes."]}}